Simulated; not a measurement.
{"subject": "A step of wet etching: the Ge–Ge bond of Ge(OH)₃–GeH₃, attacked in water by H₂O₂, as an oxidant, with 3 further water molecules", "context": "The cluster is a free molecule that stands for one site of germanium, with no lattice to hold it. The etchant is met in peroxide baths. Clusters and etchants are crossed systematically, so this needn't be a workable etch, and one step's rate isn't a film's etch rate.", "cluster_smiles": "[OH][Ge:1]([OH])([OH])[GeH3:2]", "etchant_smiles": "[OH:3][OH:4]", "numbered_atoms": "1 is the centre, 2 leaves it, and 3 or an atom like it attacks, and parts from 4. Protons on N, O, S and halogens are free to move, so the names are of the starting forms.", "total_charge": 0, "method": {"search": "A learned potential (OrbMol-v2), with a correction for the solvent that we fitted to DFT, searched at random for the complexes, intermediates and saddles, with protons passing directly or by way of the other molecules. It kept only paths on which the named etchant breaks the named bond, though a water may bind the centre too, and which leave the cluster's other bonds whole. So an attack by another of the molecules, on another bond or on a capping group may be faster. Most of that search ran on a quicker network that we taught to copy the potential, which then refined the lowest. All structures are closed shells, so no path by way of radicals, or of the solid's own electrons and holes, was searched.", "structures_and_vibrations": "B3LYP-D4 in PySCF, in a C-PCM continuum of water with SMD's radii (but at least 2 Å for metals), then converged the lowest candidates, followed each saddle downhill to both its ends by relaxations in short steps, and gave the vibrations, by differences of its forces. Its basis is def2-SVP on H to F, and def2-TZVP on heavier atoms without the main groups' f functions, with diffuse functions on N, chalcogens and halogens. Every structure, vibration and energy here is from DFT or beyond. ", "energies": "Final energies are single points by PySCF, in the def2-TZVPD basis with density fitting, in SMD's continuum of water at 25 °C, with SMD18's radii for Br and I and at least 2 Å for each metal. Elements past Kr have def2's scalar-relativistic core potentials, and there is no other relativity, no spin–orbit coupling and no counterpoise correction. The second continuum is C-PCM, with 1.2 times the van der Waals radii (1.32 Å for H, and at least 2.4 Å for metals) and no surface tensions. The values in a vacuum are on the same structures. There most ions with two or more negative charges don't bind their last electrons, which only the basis holds in. CCSD(T) is a composite estimate of its basis limit in a vacuum, with ωB97M-V's solvation energy added: Hartree–Fock in quadruple zeta, MP2's correlation extrapolated from triple and quadruple zeta (both by PySCF), and Psi4's DLPNO-CCSD(T) less its local MP2 in triple zeta, with its normal cut-offs, but for a tight one on pairs and looser ones on triples. The bases are jun-cc-pV(n+d)Z for H, B to F and Al to Cl, cc-pwCVnZ for the d block, and aug-cc-pwCVnZ less its highest diffuse shell for the heavier p block, with core potentials from Cu on. The d block's outer cores and the heavier p block's d shells are correlated, and other cores are frozen. On 14 small reactions of ours, the local approximation was 0.014 eV (0.6% of their mean size) from canonical CCSD(T) on average, and at most 0.04 eV (3%), and bound every complex a little too weakly.", "charges_and_bond_orders": "Charges, Wiberg's bond orders (both in intrinsic atomic orbitals) and frontier levels are ωB97M-V's in SMD. Atoms are numbered by their lines in that point's own structure, and angles are in degrees.", "free_energies": "A free energy adds to each method's energy the zero-point and thermal terms of a rigid rotor and harmonic oscillator, with Grimme's free-rotor entropy for soft modes, at 1 mol/L. Each state is the lowest arrangement that was found for it, with no symmetry number or entropy of conformers, so values are for one bond. Changes of conformer and of hydrogen bonds, the moves of protons away from an intermediate's centre or within the reactants' and products' complexes, and a metal's uptake of water are all taken to be fast.", "barriers_and_rates": "The barrier is the largest rise in free energy along the path, from the separate reactants, their complex, or any intermediate that is reached before that rise's top. B3LYP-D4, with estimated thermal terms, judges which minima off the path are so reached. But where such a minimum seemed deep enough to raise the barrier, and its way in lay within about 30 kJ/mol of that top, ωB97M-V at 25 °C settles it for all methods. Every method's barrier is along the path that is lowest by ωB97M-V, which needn't be its own lowest. Rates are Eyring's, with no tunnelling or recrossing. The continuum is that of pure water at 25 °C at every temperature, which is a rough stand-in for a hot or concentrated bath, and its own entropy is counted in the energy. Bringing molecules together costs a gas's entropy here, so a barrier from the separate reactants probably grows too fast with temperature, by roughly 15 kJ/mol in 100 K, and these rates give no reliable activation energy."}, "known_errors": "These calculations missed their check against measurements, in every method. On 31 measured rates of molecules in water, ωB97M-V's barriers are 13 kJ/mol (17%) off on average, which is over a hundredfold in rate. It orders 49 of 53 clearly different pairs of molecules' rates rightly, but its differences are about as far off as the measured ones are large. Against 19 etch rates of Si, Ge and their compounds, each taken as one site's barrier, it's 27 kJ/mol (30%) off, and orders only 16 of 21 clear pairs rightly, so it doesn't predict selectivities. Its 22 activation energies are 30 kJ/mol (51%) too low on average. No molecule tested an oxidation, fluoride's attack on Si, or any bond of Si or Ge but Si–O, and nothing tested HfO₂, ZrO₂, a low-k film or any III–V compound but AlN. For bonds of Ge, ωB97M-V rightly makes SiGe slower than Si in TMAH, but with a barrier 40 kJ/mol (46%) too high. That of Ge in H₂O₂ is 57 (83%) too high, which wrongly makes it slower than Si there, though it really etches far faster. In our oxidations by peroxides, ωB97M-V is on average 14 kJ/mol (about 12% of the barrier) above CCSD(T) at 100 highest saddles whose O–O is over 1.7 Å, by up to 49, but on average level with it at 292 shorter ones. So a barrier with a long O–O is probably too high, and its choice between two mechanisms with unlike O–O lengths is unreliable. The products' complex is the lowest oxidised form that was found, which may lie further steps beyond the last saddle. In our own tests, three new searches in place of the one, with an earlier and less thorough way of following them up, moved 102 barriers by 4 kJ/mol (6%) on average, 13 of them by over 10, and by at most 26. Converging and vibrating the structures again in a triple-zeta basis on every atom moved 21 smaller cases' barriers by 1.2 kJ/mol (1.4%) on average, and by at most 4. The forces leave out the grid's response. Adding it, on a finer grid, moved 34 structures' free energies by 0.3 kJ/mol on average (0.4% of a typical barrier), and by at most 3.", "separate_reactants": {"about": "The zero of every level is the cluster alone at 1 mol/L, and the etchant together with its waters at 1 mol/L, each in the continuum.", "cluster": {"centre": "Ge2", "centre's_charge": 1.37, "centre's_neighbours": [{"atoms": "Ge2–Ge5", "group": "GeH₃, which leaves", "length_ang": 2.442, "bond_order": 0.9, "charge": 0.26}, {"atoms": "Ge2–O1", "group": "OH", "length_ang": 1.804, "bond_order": 0.75, "charge": -0.89, "hydrogen_bonds_accepted": 0, "angle_from_the_leaving_atom": 117}, {"atoms": "Ge2–O3", "group": "OH", "length_ang": 1.799, "bond_order": 0.76, "charge": -0.88, "hydrogen_bonds_accepted": 0, "angle_from_the_leaving_atom": 117}, {"atoms": "Ge2–O4", "group": "OH", "length_ang": 1.813, "bond_order": 0.73, "charge": -0.89, "hydrogen_bonds_accepted": 0, "angle_from_the_leaving_atom": 114}], "highest_filled_eV": -9.989, "lowest_empty_eV": 0.733}, "etchant_with_its_waters": {"molecules": "H₂O₂ + 3 H₂O", "highest_filled_eV": -10.452}}, "mechanism": "oxidation in several steps", "lowest_path_found": [{"point": "the reactants' complex", "molecules": "Ge₂H₆O₃ + H₂O₂ + 3 H₂O", "free_energy_at_25_C_kJ_per_mol": {"ωB97M-V": 21.5, "PBE0-D3(BJ)": 16.7, "r²SCAN-D4": 14.8, "LC-ωPBE-D3(BJ)": 23.1, "ωB97M-V in C-PCM": 17.5}, "energy_without_thermal_terms_by_ωB97M-V_kJ_per_mol": -44.6, "centre": "Ge2", "centre's_charge": 1.34, "centre's_neighbours": [{"atoms": "Ge2–Ge5", "group": "GeH₃, which leaves", "length_ang": 2.436, "bond_order": 0.91, "charge": 0.3}, {"atoms": "Ge2–O1", "group": "OH", "length_ang": 1.809, "bond_order": 0.73, "charge": -0.86, "hydrogen_bonds_accepted": 1, "angle_from_the_leaving_atom": 115}, {"atoms": "Ge2–O3", "group": "OH", "length_ang": 1.814, "bond_order": 0.73, "charge": -0.83, "hydrogen_bonds_accepted": 1, "angle_from_the_leaving_atom": 118}, {"atoms": "Ge2–O4", "group": "OH", "length_ang": 1.806, "bond_order": 0.75, "charge": -0.85, "hydrogen_bonds_accepted": 1, "angle_from_the_leaving_atom": 112}]}, {"point": "saddle 1", "what": "Between the two ends of its descents, Ge2–O7 forms, H18 moves from O7 to O8 and H19 moves from O8 to O10.", "unstable_mode_per_cm": "674i", "that_mode_mostly_changes": ["O10–H19", "O8–H19"], "free_energy_at_25_C_kJ_per_mol": {"ωB97M-V": 78.2, "PBE0-D3(BJ)": 72.0, "r²SCAN-D4": 57.2, "LC-ωPBE-D3(BJ)": 78.8, "ωB97M-V in C-PCM": 80.6}, "energy_without_thermal_terms_by_ωB97M-V_kJ_per_mol": 22.8, "note": "By ωB97M-V, with the thermal terms, it lies under a neighbouring minimum, and so is no barrier from that side.", "centre": "Ge2", "centre's_charge": 1.32, "centre's_neighbours": [{"atoms": "Ge2–Ge5", "group": "GeH₃, which leaves", "length_ang": 2.445, "bond_order": 0.89, "charge": 0.24}, {"atoms": "Ge2–O1", "group": "OH", "length_ang": 1.879, "bond_order": 0.63, "charge": -0.94, "hydrogen_bonds_accepted": 0, "angle_from_the_leaving_atom": 94}, {"atoms": "Ge2–O3", "group": "OH", "length_ang": 1.859, "bond_order": 0.64, "charge": -0.83, "hydrogen_bonds_accepted": 2, "angle_from_the_leaving_atom": 123}, {"atoms": "Ge2–O4", "group": "OH", "length_ang": 1.823, "bond_order": 0.72, "charge": -0.89, "hydrogen_bonds_accepted": 0, "angle_from_the_leaving_atom": 125}, {"atoms": "Ge2–O7", "group": "O(O)", "length_ang": 2.096, "bond_order": 0.38, "charge": -0.51, "hydrogen_bonds_accepted": 1, "angle_from_the_leaving_atom": 88}], "other_changing_bonds": [{"atoms": "O7–H18", "length_ang": 1.455, "bond_order": 0.23}, {"atoms": "O8–H18", "length_ang": 1.056, "bond_order": 0.61}, {"atoms": "O8–H19", "length_ang": 1.195, "bond_order": 0.43}, {"atoms": "O10–H19", "length_ang": 1.225, "bond_order": 0.41}], "other_imaginary_modes_counted_as_real_per_cm": ["34i"]}, {"point": "intermediate 1", "what": "an adduct", "molecules": "Ge₂H₇O₅⁻ + H₃O⁺ + 2 H₂O", "free_energy_at_25_C_kJ_per_mol": {"ωB97M-V": 84.7, "PBE0-D3(BJ)": 80.0, "r²SCAN-D4": 63.9, "LC-ωPBE-D3(BJ)": 89.6, "ωB97M-V in C-PCM": 75.6}, "energy_without_thermal_terms_by_ωB97M-V_kJ_per_mol": 17.6, "centre": "Ge2", "centre's_charge": 1.33, "centre's_neighbours": [{"atoms": "Ge2–Ge5", "group": "GeH₃, which leaves", "length_ang": 2.446, "bond_order": 0.89, "charge": 0.24}, {"atoms": "Ge2–O1", "group": "OH", "length_ang": 1.892, "bond_order": 0.6, "charge": -0.94, "hydrogen_bonds_accepted": 0, "angle_from_the_leaving_atom": 100}, {"atoms": "Ge2–O3", "group": "OH", "length_ang": 1.831, "bond_order": 0.69, "charge": -0.87, "hydrogen_bonds_accepted": 1, "angle_from_the_leaving_atom": 126}, {"atoms": "Ge2–O4", "group": "OH", "length_ang": 1.863, "bond_order": 0.63, "charge": -0.82, "hydrogen_bonds_accepted": 1, "angle_from_the_leaving_atom": 120}, {"atoms": "Ge2–O6", "group": "O(O)", "length_ang": 2.043, "bond_order": 0.43, "charge": -0.53, "hydrogen_bonds_accepted": 1, "angle_from_the_leaving_atom": 86}]}, {"point": "saddle 2", "what": "Between the two ends of its descents, Ge5–O7 forms, Ge2–Ge5 breaks and O6–O7 breaks.", "unstable_mode_per_cm": "472i", "that_mode_mostly_changes": ["O6–O7", "Ge5–O7"], "free_energy_at_25_C_kJ_per_mol": {"ωB97M-V": 125.1, "PBE0-D3(BJ)": 110.0, "r²SCAN-D4": 74.8, "LC-ωPBE-D3(BJ)": 147.6, "ωB97M-V in C-PCM": 111.4}, "energy_without_thermal_terms_by_ωB97M-V_kJ_per_mol": 61.8, "centre": "Ge2", "centre's_charge": 1.4, "centre's_neighbours": [{"atoms": "Ge2–Ge5", "group": "GeH₃(O), which leaves", "length_ang": 2.548, "bond_order": 0.69, "charge": 0.3}, {"atoms": "Ge2–O1", "group": "OH", "length_ang": 1.88, "bond_order": 0.61, "charge": -0.87, "hydrogen_bonds_accepted": 1, "angle_from_the_leaving_atom": 99}, {"atoms": "Ge2–O3", "group": "OH", "length_ang": 1.822, "bond_order": 0.7, "charge": -0.85, "hydrogen_bonds_accepted": 1, "angle_from_the_leaving_atom": 122}, {"atoms": "Ge2–O4", "group": "OH", "length_ang": 1.825, "bond_order": 0.68, "charge": -0.84, "hydrogen_bonds_accepted": 1, "angle_from_the_leaving_atom": 126}, {"atoms": "Ge2–O7", "group": "O(Ge)(O)", "length_ang": 1.943, "bond_order": 0.54, "charge": -0.52, "hydrogen_bonds_accepted": 0, "angle_from_the_leaving_atom": 66}], "other_changing_bonds": [{"atoms": "Ge5–O7", "length_ang": 2.503, "bond_order": 0.21}, {"atoms": "O6–O7", "length_ang": 1.657, "bond_order": 0.72}]}, {"point": "the products' complex", "molecules": "Ge₂H₆O₄ + 4 H₂O", "free_energy_at_25_C_kJ_per_mol": {"ωB97M-V": -347.2, "PBE0-D3(BJ)": -337.2, "r²SCAN-D4": -347.8, "LC-ωPBE-D3(BJ)": -346.1, "ωB97M-V in C-PCM": -349.2}, "energy_without_thermal_terms_by_ωB97M-V_kJ_per_mol": -417.0, "centre": "Ge2", "centre's_charge": 1.76, "centre's_neighbours": [{"atoms": "Ge2–Ge5", "group": "GeH₃(O), which leaves", "length_ang": 3.248, "bond_order": 0, "charge": 0.82}, {"atoms": "Ge2–O1", "group": "OH", "length_ang": 1.766, "bond_order": 0.8, "charge": -0.89, "hydrogen_bonds_accepted": 0}, {"atoms": "Ge2–O3", "group": "OH", "length_ang": 1.776, "bond_order": 0.78, "charge": -0.87, "hydrogen_bonds_accepted": 0}, {"atoms": "Ge2–O4", "group": "OH", "length_ang": 1.772, "bond_order": 0.78, "charge": -0.9, "hydrogen_bonds_accepted": 0}, {"atoms": "Ge2–O6", "group": "O(Ge)", "length_ang": 1.779, "bond_order": 0.74, "charge": -0.92, "hydrogen_bonds_accepted": 1}]}], "barrier": {"at_25_C_kJ_per_mol": {"ωB97M-V": 125.1, "PBE0-D3(BJ)": 110.0, "r²SCAN-D4": 74.8, "LC-ωPBE-D3(BJ)": 147.6, "ωB97M-V in C-PCM": 111.4}, "range_over_the_methods_kJ_per_mol": 72.8, "that_range_as_percent_of_ωB97M-V's_barrier": 58, "by_ωB97M-V_it_runs": "from the separate reactants to saddle 2", "its_parts_by_ωB97M-V_kJ_per_mol": {"energy_in_a_vacuum": -47.6, "the_continuum": 109.3, "zero_point_energy": 4.8, "thermal_enthalpy": -4.6, "minus_T_times_entropy": 63.2}, "the_same_rise_by_the_structures'_B3LYP-D4_kJ_per_mol": 106.0}, "rates": [{"celsius": 25, "barrier_by_ωB97M-V_kJ_per_mol": 125.1, "log10_of_the_rate_per_second_with_1_mol_per_L_of_etchant": {"ωB97M-V": -9.1, "PBE0-D3(BJ)": -6.5, "r²SCAN-D4": -0.3, "LC-ωPBE-D3(BJ)": -13.1, "ωB97M-V in C-PCM": -6.7}, "log10_of_the_dilute_rate_constant_from_the_separate_reactants_by_ωB97M-V_L_per_mol_s": -9.1}, {"celsius": 80, "barrier_by_ωB97M-V_kJ_per_mol": 136.9, "log10_of_the_rate_per_second_with_1_mol_per_L_of_etchant": {"ωB97M-V": -7.4, "PBE0-D3(BJ)": -5.1, "r²SCAN-D4": 0.1, "LC-ωPBE-D3(BJ)": -10.7, "ωB97M-V in C-PCM": -5.4}}], "another_path": {"mechanism": "oxidation in several steps", "points": ["the reactants' complex", {"point": "saddle 3", "what": "Between the two ends of its descents, Ge2–O7 forms, H18 moves from O7 to O8, H19 moves from O8 to O10 and H23 moves from O10 to O3.", "unstable_mode_per_cm": "471i", "that_mode_mostly_changes": ["O8–H19", "O10–H19"], "free_energy_at_25_C_kJ_per_mol": {"ωB97M-V": 87.8, "PBE0-D3(BJ)": 81.0, "r²SCAN-D4": 63.4, "LC-ωPBE-D3(BJ)": 88.7, "ωB97M-V in C-PCM": 89.0}, "energy_without_thermal_terms_by_ωB97M-V_kJ_per_mol": 26.3, "centre": "Ge2", "centre's_charge": 1.31, "centre's_neighbours": [{"atoms": "Ge2–Ge5", "group": "GeH₃, which leaves", "length_ang": 2.449, "bond_order": 0.89, "charge": 0.23}, {"atoms": "Ge2–O1", "group": "OH", "length_ang": 1.906, "bond_order": 0.58, "charge": -0.89, "hydrogen_bonds_accepted": 1, "angle_from_the_leaving_atom": 99}, {"atoms": "Ge2–O3", "group": "OH", "length_ang": 1.859, "bond_order": 0.64, "charge": -0.82, "hydrogen_bonds_accepted": 2, "angle_from_the_leaving_atom": 121}, {"atoms": "Ge2–O4", "group": "OH", "length_ang": 1.817, "bond_order": 0.73, "charge": -0.88, "hydrogen_bonds_accepted": 0, "angle_from_the_leaving_atom": 127}, {"atoms": "Ge2–O7", "group": "O(O)", "length_ang": 2.081, "bond_order": 0.4, "charge": -0.52, "hydrogen_bonds_accepted": 1, "angle_from_the_leaving_atom": 87}], "other_changing_bonds": [{"atoms": "O3–H23", "length_ang": 1.521, "bond_order": 0.19}, {"atoms": "O7–H18", "length_ang": 1.523, "bond_order": 0.2}, {"atoms": "O8–H18", "length_ang": 1.034, "bond_order": 0.65}, {"atoms": "O8–H19", "length_ang": 1.271, "bond_order": 0.37}, {"atoms": "O10–H19", "length_ang": 1.157, "bond_order": 0.47}, {"atoms": "O10–H23", "length_ang": 1.033, "bond_order": 0.64}]}, {"point": "intermediate 2", "what": "an adduct", "molecules": "Ge₂H₈O₅ + 3 H₂O", "free_energy_at_25_C_kJ_per_mol": {"ωB97M-V": 41.6, "PBE0-D3(BJ)": 45.9, "r²SCAN-D4": 37.1, "LC-ωPBE-D3(BJ)": 49.3, "ωB97M-V in C-PCM": 35.2}, "energy_without_thermal_terms_by_ωB97M-V_kJ_per_mol": -19.1, "centre": "Ge2", "centre's_charge": 1.31, "centre's_neighbours": [{"atoms": "Ge2–Ge5", "group": "GeH₃, which leaves", "length_ang": 2.435, "bond_order": 0.91, "charge": 0.29}, {"atoms": "Ge2–O1", "group": "OH", "length_ang": 1.802, "bond_order": 0.76, "charge": -0.89, "hydrogen_bonds_accepted": 0, "angle_from_the_leaving_atom": 122}, {"atoms": "Ge2–O3", "group": "OH", "length_ang": 1.821, "bond_order": 0.71, "charge": -0.84, "hydrogen_bonds_accepted": 1, "angle_from_the_leaving_atom": 122}, {"atoms": "Ge2–O4", "group": "OH₂", "length_ang": 2.41, "bond_order": 0.18, "charge": -0.75, "hydrogen_bonds_accepted": 0, "angle_from_the_leaving_atom": 84}, {"atoms": "Ge2–O7", "group": "O(O)", "length_ang": 1.894, "bond_order": 0.61, "charge": -0.55, "hydrogen_bonds_accepted": 0, "angle_from_the_leaving_atom": 99}]}, {"point": "saddle 4", "what": "Between the two ends of its descents, Ge5–O6 forms, Ge2–Ge5 breaks, O6–O7 breaks and H18 moves from O4 to O7.", "unstable_mode_per_cm": "526i", "that_mode_mostly_changes": ["O6–O7", "Ge5–O6"], "free_energy_at_25_C_kJ_per_mol": {"ωB97M-V": 148.6, "PBE0-D3(BJ)": 123.9, "r²SCAN-D4": 79.1, "LC-ωPBE-D3(BJ)": 175.2, "ωB97M-V in C-PCM": 139.4}, "energy_without_thermal_terms_by_ωB97M-V_kJ_per_mol": 85.5, "centre": "Ge2", "centre's_charge": 1.49, "centre's_neighbours": [{"atoms": "Ge2–Ge5", "group": "GeH₃(O), which leaves", "length_ang": 2.603, "bond_order": 0.57, "charge": 0.26}, {"atoms": "Ge2–O1", "group": "OH", "length_ang": 1.795, "bond_order": 0.74, "charge": -0.89, "hydrogen_bonds_accepted": 0, "angle_from_the_leaving_atom": 102}, {"atoms": "Ge2–O3", "group": "OH", "length_ang": 1.798, "bond_order": 0.75, "charge": -0.87, "hydrogen_bonds_accepted": 0, "angle_from_the_leaving_atom": 105}, {"atoms": "Ge2–O4", "group": "OH₂", "length_ang": 1.982, "bond_order": 0.45, "charge": -0.7, "hydrogen_bonds_accepted": 0, "angle_from_the_leaving_atom": 152}, {"atoms": "Ge2–O6", "group": "O(Ge)(O)", "length_ang": 1.837, "bond_order": 0.68, "charge": -0.55, "hydrogen_bonds_accepted": 1, "angle_from_the_leaving_atom": 66}], "other_changing_bonds": [{"atoms": "Ge5–O6", "length_ang": 2.504, "bond_order": 0.25}, {"atoms": "O6–O7", "length_ang": 1.754, "bond_order": 0.66}]}, "the products' complex"], "barrier_at_25_C_kJ_per_mol": {"ωB97M-V": 148.6, "PBE0-D3(BJ)": 123.9, "r²SCAN-D4": 79.1, "LC-ωPBE-D3(BJ)": 175.2, "ωB97M-V in C-PCM": 139.4}}, "net_reaction": {"about": "That bond's reaction with the neutral reagent, between separate molecules in the continuum with no explicit water, each at 1 mol/L but for water, which is pure. The path's own products may differ from these, as by taking up water. Against eight measured equilibria, ωB97M-V's net reactions are 28 kJ/mol (109%) too favourable for the four in which HF replaces a borate's OH, and 6 (47%) off on average for the rest.", "smiles": "OO + [OH][Ge]([OH])([OH])[GeH3] >> O + [OH][Ge]([OH])([OH])[O][GeH3]", "free_energy_at_25_C_kJ_per_mol": {"ωB97M-V": -364.1, "PBE0-D3(BJ)": -348.6, "r²SCAN-D4": -358.7, "LC-ωPBE-D3(BJ)": -365.0, "CCSD(T)": -372.7, "ωB97M-V in C-PCM": -367.6}, "energy_without_thermal_terms_by_ωB97M-V_kJ_per_mol": -378.6}, "other_saddles_or_held_points": {"about": "These are the structures' own B3LYP-D4 energies, with no thermal terms, above the reactants' complex. None is on the paths above.", "list": [{"between": ["the reactants' complex", "an adduct"], "is_a_saddle": true, "energy_kJ_per_mol": 82.8, "changing_bonds_ang": ["Ge–O 2.04", "O–H 1.26", "O–H 1.41", "O–H 1.08", "O–H 1.16"]}, {"between": ["the products' complex", "an intermediate with the bond broken and nothing in its place"], "is_a_saddle": true, "energy_kJ_per_mol": 99.6, "changing_bonds_ang": ["Ge–O 2.09", "Ge–O 2.27", "O–O 1.68"]}, {"between": ["the reactants' complex", "an intermediate with the bond broken and nothing in its place"], "is_a_saddle": true, "energy_kJ_per_mol": 119.4, "changing_bonds_ang": ["O–H 1.05", "Ge–Ge 2.65", "Ge–O 2.04", "O–H 1.47"]}]}, "starts_in_the_search": 7796, "series": ["Ge–GeH₃, with OH or GeH₃ on the centre, in which what changes is the number of GeH₃ groups on the centre", "Ge–GeH₃, with H or OH on the centre, in which what changes is the number of OH groups on the centre", "Ge–GeH₃, with OH or F on the centre, in which what changes is the number of F groups on the centre", "M(OH)₃–M′H₃, in which what changes is the elements M and M′", "Ge(OH)₃–GeH₃ with each etchant"], "structures_ang": {"the separate cluster": ["O -0.567 -2.142 0.263", "Ge 0.351 -0.594 0.139", "O 1.337 -0.820 1.627", "O 1.568 -0.811 -1.187", "Ge -0.968 1.454 -0.036", "H -1.269 -2.207 -0.403", "H 1.903 -0.053 1.808", "H 1.298 -0.361 -2.004", "H -2.002 1.441 1.099", "H -1.651 1.455 -1.410", "H -0.002 2.638 0.104"], "the reactants' complex": ["O 1.383 -0.017 0.189", "Ge 0.104 0.445 -1.004", "O 0.211 2.255 -0.998", "O -1.500 0.215 -0.208", "Ge 0.222 -0.719 -3.141", "O -0.894 3.307 1.269", "O -1.356 2.077 1.865", "O 1.147 -2.720 0.453", "O -1.585 -2.433 0.572", "O 0.911 0.963 2.686", "H 1.412 -1.007 0.282", "H 1.083 2.593 -1.259", "H -1.583 0.836 0.557", "H 0.004 -2.210 -2.849", "H -0.880 -0.155 -4.046", "H 1.617 -0.461 -3.725", "H -0.482 2.999 0.418", "H -0.520 1.701 2.276", "H 1.354 -3.193 -0.368", "H 0.157 -2.704 0.497", "H -1.925 -2.510 1.476", "H -1.644 -1.471 0.354", "H 1.602 1.604 2.911", "H 1.162 0.608 1.794"], "saddle 1": ["O 2.807 0.448 -0.593", "Ge 1.420 -0.697 -0.046", "O 0.456 -0.535 -1.627", "O 2.502 -2.163 -0.099", "Ge 0.906 0.586 1.970", "O -0.466 -2.917 -0.628", "O -0.162 -1.981 0.445", "O -2.369 -0.809 0.612", "O -1.356 3.112 -0.192", "O -1.856 0.687 -1.212", "H 3.363 0.045 -1.277", "H 1.001 -0.121 -2.314", "H 1.993 -2.958 0.125", "H -0.438 0.190 2.600", "H 0.881 2.081 1.598", "H 2.040 0.351 2.985", "H -0.371 -2.343 -1.416", "H -1.443 -1.316 0.625", "H -2.183 -0.019 -0.266", "H -2.428 -0.326 1.452", "H -1.055 3.762 -0.848", "H -0.613 3.027 0.429", "H -0.966 0.292 -1.463", "H -1.664 1.603 -0.863"], "intermediate 1": ["O 3.351 -0.350 0.043", "Ge 1.491 -0.642 -0.142", "O 1.715 -0.958 -1.932", "O 1.081 1.141 0.209", "Ge 1.136 -2.327 1.595", "O -0.478 -0.921 -0.610", "O -0.861 -0.424 -1.931", "O -0.757 2.064 -1.232", "O -2.805 2.335 0.267", "O -2.429 -0.184 1.076", "H 3.605 -0.315 0.978", "H 2.607 -0.717 -2.223", "H 0.030 1.811 -0.596", "H 2.172 -2.101 2.713", "H -0.283 -2.244 2.180", "H 1.356 -3.720 0.977", "H -0.024 -0.586 -2.429", "H 1.900 1.652 0.312", "H -0.926 1.161 -1.666", "H -1.578 2.253 -0.635", "H -2.764 1.413 0.651", "H -2.666 2.938 1.013", "H -3.161 -0.804 0.938", "H -1.712 -0.475 0.445"], "saddle 2": ["O 0.902 2.158 -0.905", "Ge 0.476 0.588 0.037", "O -1.328 0.834 0.091", "O 0.867 -0.489 -1.383", "Ge 1.948 0.958 2.083", "O -0.357 -2.333 1.230", "O 0.457 -0.892 1.296", "O -2.673 -1.342 0.778", "O -1.552 2.994 -1.767", "O 0.565 -3.102 -1.039", "H 1.283 2.834 -0.323", "H -1.617 1.526 -0.542", "H 1.060 0.021 -2.185", "H 2.446 2.396 1.798", "H 3.160 0.015 2.120", "H 1.193 0.958 3.420", "H 0.005 -2.721 0.349", "H -0.591 2.824 -1.604", "H -2.302 -0.476 0.447", "H -3.112 -1.750 0.016", "H 1.423 -3.548 -0.967", "H -1.703 2.727 -2.686", "H 0.769 -2.167 -1.312", "H -1.319 -2.012 1.046"], "the products' complex": ["O 1.406 -2.175 -0.723", "Ge 0.425 -1.783 0.692", "O 0.945 -2.987 1.891", "O -1.320 -1.960 0.443", "Ge 0.113 0.799 2.637", "O 0.814 -0.127 1.213", "O 1.111 1.604 -0.869", "O -1.572 2.255 -0.604", "O -1.985 -0.319 -1.596", "O 0.632 -0.400 -2.650", "H 1.176 -1.595 -1.493", "H 0.495 -2.881 2.744", "H -1.634 -1.354 -0.288", "H -1.366 1.067 2.324", "H 0.298 -0.087 3.878", "H 0.960 2.075 2.670", "H 1.884 2.181 -0.782", "H 1.131 0.993 -0.090", "H -1.745 2.261 0.351", "H -0.594 2.167 -0.677", "H -1.941 0.597 -1.233", "H -1.157 -0.399 -2.117", "H 0.917 0.421 -2.179", "H 1.006 -0.350 -3.543"], "saddle 3": ["O 2.368 0.798 -0.514", "Ge 1.020 -0.300 0.268", "O -0.065 -0.248 -1.241", "O 2.181 -1.694 0.170", "Ge 0.496 1.049 2.243", "O -0.791 -2.613 -0.068", "O -0.433 -1.626 0.944", "O -2.698 -0.486 1.196", "O 1.787 0.729 -3.144", "O -2.353 0.788 -0.832", "H 2.238 1.730 -0.280", "H 0.432 0.058 -2.032", "H 1.736 -2.505 0.460", "H -0.511 2.135 1.822", "H 1.789 1.716 2.747", "H -0.116 0.183 3.356", "H -0.782 -2.064 -0.880", "H -1.780 -0.962 1.196", "H -2.584 0.246 0.163", "H -2.717 0.075 1.989", "H 2.192 0.789 -2.239", "H 2.272 0.022 -3.595", "H -1.411 0.440 -1.073", "H -2.270 1.741 -0.656"], "intermediate 2": ["O 1.194 1.121 1.417", "Ge -0.071 0.457 0.319", "O -0.196 -1.344 0.556", "O 1.921 -0.277 -0.823", "Ge -0.611 1.511 -1.809", "O -1.779 0.142 2.491", "O -1.640 0.923 1.271", "O 1.288 -1.741 -3.017", "O -0.060 1.761 3.882", "O -0.848 -2.771 -1.675", "H 0.796 1.423 2.262", "H -0.820 -1.500 1.287", "H 1.728 -0.779 -1.661", "H 0.622 2.295 -2.277", "H -0.963 0.396 -2.802", "H -1.810 2.449 -1.595", "H -1.249 0.676 3.134", "H -0.652 -2.301 -0.826", "H 0.944 -1.159 -3.712", "H 0.485 -2.169 -2.622", "H -0.353 2.666 4.074", "H 0.379 1.458 4.693", "H -0.767 -3.715 -1.469", "H 2.461 0.480 -1.097"], "saddle 4": ["O 1.240 1.208 -0.911", "Ge -0.494 0.762 -1.038", "O -1.324 2.019 -2.021", "O -1.016 1.704 0.627", "Ge -0.422 -1.350 -2.557", "O -1.402 -0.680 -0.352", "O -2.229 -0.501 1.184", "O 0.977 2.087 2.256", "O 0.479 -2.183 1.147", "O 2.241 -0.125 1.289", "H 1.692 0.719 -0.181", "H -1.397 1.750 -2.951", "H -0.247 1.896 1.266", "H 0.366 -0.760 -3.756", "H -1.784 -1.847 -3.070", "H 0.394 -2.509 -1.961", "H -3.133 -0.499 0.825", "H -1.596 1.013 1.081", "H 0.710 2.003 3.184", "H 1.514 1.280 2.058", "H -0.210 -1.735 0.608", "H 0.813 -2.891 0.575", "H 3.155 -0.421 1.414", "H 1.674 -0.940 1.284"]}, "run_times": ["search by a learned potential (OrbMol-v2) plus a model of solvation (24 atoms): 497 s on 32 vCPUs (AMD EPYC).", "convergence of saddles, with the descents to their ends, by B3LYP-D4 in C-PCM water, in PySCF, 11 runs (24 atoms): 89 to 971 s each on 8 vCPUs (AMD EPYC).", "relaxation of the lowest candidates by B3LYP-D4 in C-PCM water, in PySCF, 5 runs (24 atoms): 59 to 656 s each on 8 vCPUs (AMD EPYC, Intel Xeon).", "vibrations by B3LYP-D4 in C-PCM water, in PySCF, 9 runs (12 to 24 atoms): 163 to 967 s each on 16 vCPUs (AMD EPYC, Intel Xeon).", "def2-TZVPD single points in PySCF, in four functionals in SMD water, and in ωB97M-V also in C-PCM and a vacuum, 14 runs (3 to 24 atoms): 18 to 998 s each on 4 vCPUs (AMD EPYC, Intel Xeon).", "search by a learned potential (OrbMol-v2) plus a model of solvation, 3 runs (11 to 13 atoms): 94 to 121 s each on 16 vCPUs (AMD EPYC).", "relaxation of the lowest candidates by B3LYP-D4 in C-PCM water, in PySCF, 5 runs (3 to 13 atoms): 17 to 258 s each on 4 vCPUs (AMD EPYC).", "vibrations by B3LYP-D4 in C-PCM water, in PySCF, 4 runs (3 to 13 atoms): 7 to 210 s each on 4 vCPUs (AMD EPYC, Intel Xeon).", "search by a learned potential (OrbMol-v2) plus a model of solvation, 2 runs (3 to 4 atoms): 10 to 60 s each on 4 vCPUs (AMD EPYC)."]}